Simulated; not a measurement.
{"formula": "SrGeOSe2", "space_group": "P2_12_12_1", "property": "large polarons", "method": {"name": "r²SCAN, by Fröhlich's model and Feynman's solution of it, from the band masses, the Born charges and the vibrations at Γ", "program": "dft", "known_error": "In our tests on six simple semiconductors and halides, the electrons' coupling lay within 20% of the value that follows from measurements in five (listed by Devreese, arXiv:cond-mat/0004497) and was half of it in CuCl (whose measured phonon we took from memory), and holes, edges of d or f bands and compounds of Pb, Bi or Po weren't tested."}, "notes": ["Spin–orbit coupling is left out. Where an edge is made of the levels of Se, other than s levels, it can change that carrier's mass severalfold, and the other values change with the mass.", "Masses are in electron masses, at the polar phonons' energy from each band edge, and α is the Fröhlich coupling. The model leaves out short-range forces, which can trap a carrier whatever its α.", "The remaining notes are on the crystal's structure and ground state.", "The gap in r²SCAN is typically 20 to 30% too narrow, by our tests."], "values": {"electron_frohlich_coupling": 1.84, "electron_polaron_binding_meV": 45, "electron_polaron_mass_m_e": 0.52, "hole_frohlich_coupling": 3.11, "hole_polaron_binding_meV": 76, "hole_polaron_mass_m_e": 2.2, "mean_longitudinal_polar_phonon_meV": 24}, "structure": {"cell": {"a": 4.695, "b": 8.38, "c": 12.666}, "sites": [["Sr", "4a", 0.0816, 0.0668, 0.146], ["Ge", "4a", 0.2325, 0.3393, 0.5671], ["O", "4a", 0.0209, 0.82, 0.0384], ["Se", "4a", 0.0777, 0.2502, 0.7297], ["Se", "4a", 0.079, 0.4132, 0.0324]], "relaxed_in": "r²SCAN", "starting_structure": "a calculated one from the Open Quantum Materials Database"}, "ground_state": {"method": "r²SCAN", "program": "dft", "energy_above_hull_meV_per_atom": 0, "magnetic_order": "none"}, "notes_on_the_results": {"notes": ["ε∞ is 4.61 and ε₀ is 10.1, and 1/ε∞ − 1/ε₀, as a mean over directions, is 0.118. The longitudinal polar modes that screen most lie between 10 and 89 meV. One mean stands for them only roughly.", "Electrons, at Γ: the conductivity mass is 0.36, and α uses ⟨√m⟩² = 0.37. Summed over the polar modes, α is 1.84, and with a mean phonon of 24 meV the length √(ħ/2mω) is 21.0 Å. The polaron is bound by 44.9 meV, and its mass is 0.52.", "Holes, at Γ: the conductivity mass is 0.85, and α uses ⟨√m⟩² = 1.0. Summed over the polar modes, α is 3.11, and with a mean phonon of 24 meV the length √(ħ/2mω) is 12.4 Å. The polaron is bound by 76.4 meV, and its mass is 2.2. With the band's anisotropy, the coupling is taken to add to the polaron's mass as α = 4.08 would in a round band. By direction and band, the masses run from about 0.37 to 2.2 or more, so one mass stands for them only roughly."]}, "run_times": {"this_property": ["r²SCAN DFPT Γ-point phonons, permittivity and Born charges with their ground state (20 atoms, 36 k-points, further k-points of its own for the field's response): 2.5 min on 16 vCPUs (AMD EPYC).", "r²SCAN single point with band energies (20 atoms, 24 k-points, bands at 56 k-points): 25 s on 16 vCPUs (AMD EPYC).", "Together these used 46 vCPU-minutes."]}}